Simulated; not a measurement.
{"formula": "MnFe14Zn", "space_group": "Cmmm", "property": "orbital make-up of the electronic states", "method": {"name": "r²SCAN, with Löwdin's projections of the states", "program": "our DFT code", "known_error": "In our tests on 61 crystals, our DFT code and VASP agreed within 0.05 eV on a centre and 1 point on a share nine times in ten, but another choice of orbitals often changes a share by 10 to 60% of itself, and typically moves a centre by 0.1 eV, or by 0.3 for an early metal's d and 0.7 for a metal's p."}, "notes": ["Our DFT code projects the states on free atoms' orbitals, made orthogonal by Löwdin's method, and our own script averages over energy, so counts and shares are approximate.", "A shell's centre is the mean energy of the middle 80% of its filled states, over all its element's atoms, and its marks are the means around their 10% and 90% points. Its count includes its share of the bonds, so a formally empty shell has one too.", "In our tests against measurement (in arXiv:1505.05245 and arXiv:2007.11150), r²SCAN put the d states of Zn and Cd 1.6 to 3.2 eV too high.", "Energies are from the Fermi level, and states are counted down to −12 eV, or −17 for Zn 3d. A shell may have gaps between its marks, so its centre is a mean and needn't be a level. Weight in a distant band can pull a mark far out, and the centre too.", "Densities of states are of both spins, and are converged to about 5%, except beside narrow peaks and in dips. Those at the Fermi level are averaged over about 0.1 eV, so beside a steep edge they take in its tail.", "The rest of the states lies in shells that aren't named, such as most elements' outer s, or in no orbital, as between the atoms. Most metals' empty p shells aren't projected on, so their neighbours' counts and shares take in part of that weight.", "The remaining notes are on the crystal's structure and ground state.", "r²SCAN puts the magnetic metals Cr, Fe and Co too low in energy beside many of their compounds, so one that has been made can seem unstable, most of all where that element is among its competing phases.", "r²SCAN can give a metal moments that are too large, or that the real one lacks, and can choose the wrong order."], "values": {"filled_shells": {"Mn 3d": {"electrons_per_atom": 5.8, "centre_eV": -1.94, "lower_mark_eV": -4.2, "upper_mark_eV": -0.6}, "Fe 3d": {"electrons_per_atom": 6.8, "centre_eV": -2.34, "lower_mark_eV": -4.4, "upper_mark_eV": -0.7}, "Zn 3d": {"electrons_per_atom": 9.9, "centre_eV": -7.35, "lower_mark_eV": -7.4, "upper_mark_eV": -6.9}}, "states_at_the_fermi_level_per_eV_per_atom": 0.72, "mean_states_per_eV_per_atom_in_ranges_from_the_fermi_level": {"−1.5 to 0 eV": 1.45, "−0.3 to 0 eV": 0.81, "0 to 0.3 eV": 0.66, "0 to 1.5 eV": 0.5}, "shares_at_the_fermi_level_percent": {"Fe 3d": 79, "Mn 3d": 8, "the rest": 13}, "states_at_the_fermi_level_per_eV_per_atom_of_its_element": {"Mn 3d": 0.87, "Fe 3d": 0.65, "Zn 3d": 0.024}}, "structure": {"cell": {"a": 5.788, "b": 8.178, "c": 8.111}, "sites": [["Mn", "2a", 0, 0, 0], ["Fe", "2c", 0.5, 0, 0.5], ["Fe", "2d", 0, 0, 0.5], ["Fe", "4e", 0.25, 0.25, 0], ["Fe", "4f", 0.25, 0.25, 0.5], ["Fe", "8n", 0, 0.2469, 0.2474], ["Fe", "8o", 0.2515, 0, 0.2579], ["Zn", "2b", 0.5, 0, 0]], "relaxed_in": "r²SCAN", "starting_structure": "a calculated one from the Alexandria database"}, "ground_state": {"method": "r²SCAN", "program": "our DFT code", "energy_above_hull_meV_per_atom": 55, "magnetic_order": "ferromagnetic"}, "notes_on_the_results": {"notes": ["Within 1.5 eV of the Fermi level the density of states, per eV and atom and averaged over about 0.1 eV, is highest (1.91) at −0.95 eV. It stays above half of that from −2.63 to −0.28 eV, which reaches beyond those 1.5 eV. Within 1.5 eV of the Fermi level it is lowest (0.35) at +0.80 eV."]}, "run_times": {"this_property": ["Our DFT code, r²SCAN single point with density of states (16 atoms, 320 k-points, 1,568-point k-mesh for the density of states, spin-polarised): 4.4 min on 16 vCPUs (Intel Xeon)."]}}